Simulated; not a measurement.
{"property": "capture of carriers at a defect's level", "host": "diamond", "formula": "C", "space_group": "Fd-3m", "defect": "Si on a site of C next to a vacancy of C", "symbol": "Si_C–v_C", "level": "(+1/0)", "series": ["Capture at the levels of Si_C–v_C in diamond", "Capture at the (+1/0) level of Si_C in diamond, alone and with a neighbouring defect", "Capture at the (+1/0) level of v_C in diamond, alone and with a neighbouring defect"], "method": "Every value is calculated by DFT, and not measured, in our plane-wave PAW DFT code. Each is under its method's name: the screened hybrid HSE06; DD-r²SCAN, which is r²SCAN with a share of 1/ε∞ = 0.173 of unscreened exact exchange; the middle-range hybrid HISS; or plain r²SCAN, whose gap is too narrow. The cell has 216 sites, on r²SCAN's lattice, with a shifted 2×2×2 k-mesh and smooth cutoffs centred on 390 eV (HSE06, DD-r²SCAN, HISS and r²SCAN). Each charge's start came from a search of many sites, shapes and spins in r²SCAN and HSE06, on an earlier build. HSE06 relaxed those starts. To find two states that a downhill path joins, one charge's structure is then given the other charge and relaxed. Each method relaxed both states at those spins, and followed each along the line through the minima, with closed shells kept unpolarised. Lower electronic states were searched for at both minima's structures, and not at the other points. The points take a looser SCF tolerance than the default, which moved a test's energy by under 0.2 meV. Where the carrier leaves its orbital on the defect, the difference of the two curves is extended as a straight line. Levels have Kumagai and Oba's correction (Phys. Rev. B 89, 195205), and count from that method's own band edges. Cross-sections follow Alkauskas, Yan and Van de Walle (Phys. Rev. B 90, 075202), on each method's anharmonic curves. All take HSE06's electron–phonon coupling with the bands within 26 meV of the edge, uncorrected for the cell's charge, and a point charge's Sommerfeld factor at HSE06's harmonic mean mass. That analysis is by our own code. There is no spin–orbit coupling, dispersion term, vibrational entropy or narrowing of the gap by vibrations.", "lab_check": {"result": "This kind missed most of the marks that were set before it was compared with measurements. Only its levels passed. The figures are HSE06's, mostly for Si, Ge and GaN, and no gate oxide or silicon nitride was checked.", "levels": "Passed in HSE06 and DD-r²SCAN, and missed in the other two. 55 of 57 were found, and missed by 0.13 eV on average (10% of the gap), and by up to 0.67. DD-r²SCAN's missed by 0.13, HISS's by 0.18 and r²SCAN's by 0.28. Differences within a host missed by 0.14 eV, which is 90% of their mean size, though those over 0.2 eV had the right sign in 93% of pairs. The only three in oxides (Ga₂O₃ and ZnO) were all about 0.4 eV too shallow (34 to 71% of their depth). HSE06's gaps of GaN and AlN are 8% too narrow, and the other hybrids' 5 to 16% too wide. Oxides' gaps may be further off.", "relaxation_energies": "Missed. 20 were too large by 0.17 eV on average (53% of the measured mean), as an offset and not a factor, and the other hybrids' were larger still. In GaN about 0.07 eV of that comes from how the measured ones are defined. Changes within a host were good to 28%, and those over 0.1 eV had the right sign in 96% of pairs. Ten phonon energies were 37% too low, largely as they leave out the ions beyond the cell.", "light": "Missed. All 16 energies were too low, by 0.45 eV on average (17%; DD-r²SCAN's missed by 12% and HISS's by 11%) and by up to 1.3 in ZnO, though changes over 0.2 eV within a host all had the right sign. Ten widths in GaN were within 11% on average, but their order was unreliable.", "cross_sections": "Missed badly. 30 of 44 got a value. The 16 that release under three times their relaxation energy were off by a median factor of 10, and by up to 10⁵. The other 14 were off by a median factor of about 6,000, and by up to 10¹⁰ or more, nearly all too low, as were all 7 at attractive centres.", "barriers": "Missed. The cross-sections' own had a value for only 11, which missed by 0.02 eV on average, or as much as their size. Of the 16 classical barriers on the curves, 8 were under 0.1 eV, and the rest were 0.12 to 2.3 eV. So a high barrier or a small cross-section here doesn't show that the real capture is slow."}, "known_error": "A random sample, of 69 levels of 25 defects, was repeated in HSE06 in a cell about twice as large, at one k-point. In gaps over 2 eV the levels moved by 0.3% of the gap on average, the relaxation energies by 1.5% of their mean and the barriers by 5% of theirs. In narrower gaps those were 1.3%, 7% and 27%, the last mostly in a few cases. Cross-sections typically moved under twofold, but at worst by over 10⁵ (in Ge). By the later, fuller set of those repeats, about one in nine distances between the minima, and one in seven Huang–Rhys factors, moved by 10% or more. Searching 26 crossings in all coordinates changed their barriers by about 20% of their mean, and lowered 5 by over 0.1 eV. In a small cell, VASP's HSE06 repeated 172 sums of the two relaxation energies to 0.3% of their mean in the wider gaps, and to 0.5% in the narrower. In one more it ended in another electronic state, and was 55% higher. A barrier that rests on an extended curve is rough. Searching 61 defects again, with three times the random moves, found a lower state at 7 of their 183 stable charges (4%).", "definitions": "Q is the mass-weighted distance along the straight line from the higher charge's minimum (x = 0) to the lower's (x = 1). A charge's relaxation energy is its energy at the other's structure above its own minimum. Its phonon energy is from the cell's curvature along Q about that minimum, and its Huang–Rhys factor counts the phonons in its relaxation. A barrier on the curves is the least classical energy at which the two states meet, with the carrier at its band's edge. Tunnelling or a crossing off the line can make a real activation energy far lower, and a repulsive centre's field adds to it. Marcus's is (released − λ)²/4λ, for the mean relaxation energy λ, where the two are within twofold. A capture is inverted if it releases more than the final charge's relaxation energy. Light's energies are vertical ones, between the level and that band's edge. They're given where they lie in the gap and both charges keep the carrier on the defect, and don't show that it glows. A width is at half height, for a Gaussian. It takes one vibration along the line for all those in the cell, and so is narrower than they would give wherever soft and stiff ones both take part. A cross-section is for direct capture by many phonons alone, into one final structure, and is the coefficient over √(3kT/m), with the density-of-states mass. It leaves out capture through excited or hydrogen-like states, other vibrations, Auger capture and light, so a real one can be far larger. The carrier is taken to be in its band, though many oxides trap holes by themselves. A host's atom between the sites, with an empty site beside it, has sometimes just swung aside by about 1 Å, with its bonds whole. A small v is a vacancy.", "notes_with_values_in_HSE06_unless_they_name_another_method": ["Some of these results are doubtful; see the notes after them."], "band_gap_eV": {"HSE06": 5.29, "DD-r²SCAN": 5.59, "HISS": 6.02, "r²SCAN": 4.36}, "level_above_valence_band_eV": {"HSE06": 0.08, "DD-r²SCAN": 0.14, "HISS": 0.07, "r²SCAN": -0.02}, "distance_between_the_minima_u½Å": {"HSE06": 0.47, "DD-r²SCAN": 0.32, "HISS": 0.48, "r²SCAN": 0.13}, "longest_move_of_an_atom_Å": {"HSE06": 0.08, "DD-r²SCAN": 0.05, "HISS": 0.07, "r²SCAN": 0.01}, "states": [{"charge": 1, "net_spin_μB": 1, "structure_in_HSE06": "One Si lies about midway between a 4-fold site of C and a 4-fold site of C, both empty, with 6 C at 1.99 to 2.02 Å.", "relaxation_is_a_rough_one_from_an_extended_curve_in": "r²SCAN", "relaxation_energy_eV": {"HSE06": 0.07, "DD-r²SCAN": 0.07, "HISS": 0.11, "r²SCAN": 0.03}, "phonon_energy_meV": {"HSE06": 51, "DD-r²SCAN": 76, "HISS": 64, "r²SCAN": 123}, "Huang_Rhys_factor": {"HSE06": 1.4, "DD-r²SCAN": 0.92, "HISS": 1.7, "r²SCAN": 0.25}}, {"charge": 0, "net_spin_μB": 2, "structure_in_HSE06": "One Si lies about midway between a 4-fold site of C and a 4-fold site of C, both empty, with 6 C at 1.94 to 2.05 Å.", "relaxation_energy_eV": {"HSE06": 0.08, "DD-r²SCAN": 0.08, "HISS": 0.15, "r²SCAN": 0.03}, "phonon_energy_meV": {"HSE06": 59, "DD-r²SCAN": 83, "HISS": 75, "r²SCAN": 126}, "Huang_Rhys_factor": {"HSE06": 1.4, "DD-r²SCAN": 0.97, "HISS": 2.0, "r²SCAN": 0.25}}], "electron_capture": {"reaction": "Si_C–v_C(+1) + e⁻ → Si_C–v_C(0)", "centre": "attractive", "energy_released_eV": {"HSE06": 5.21, "DD-r²SCAN": 5.44, "HISS": 5.95, "r²SCAN": 4.38}, "barrier_rests_on_an_extended_curve_in": "HSE06", "barrier_on_the_curves_eV": {"HSE06": "over 2.5", "DD-r²SCAN": "over 2.5", "HISS": "over 2.5", "r²SCAN": "over 2.5"}, "Marcus's_barrier_eV": {"HSE06": "over 2.5", "DD-r²SCAN": "over 2.5", "HISS": "over 2.5", "r²SCAN": "over 2.5"}, "emitted_light_eV": {"HSE06": 5.13, "DD-r²SCAN": 5.36, "HISS": 5.8, "r²SCAN": 4.35}, "its_width_at_0_K_eV": {"HSE06": 0.15, "DD-r²SCAN": 0.19, "HISS": 0.27, "r²SCAN": 0.15}, "absorbed_light_that_frees_the_carrier_eV": {"HSE06": 5.28, "DD-r²SCAN": 5.51}, "doubts_on_the_cross_section": "In HSE06 the capture releases over three times its relaxation energy, where one vibration gives far too little, and other routes usually take over. An attractive centre often captures much faster through its hydrogen-like states.", "direct_multiphonon_cross_section_at_300_K_cm²": {"HSE06": "under 1e-24", "DD-r²SCAN": "under 1e-24", "r²SCAN": "under 1e-24"}, "in_HSE06": {"coupling_eV_per_u½Å": 0.016, "coupling_taken_at": "Si_C–v_C(0)", "Sommerfeld_factor_at_300_K": 17.0}}, "hole_capture": {"reaction": "Si_C–v_C(0) + h⁺ → Si_C–v_C(+1)", "centre": "neutral", "energy_released_eV": {"HSE06": 0.08, "DD-r²SCAN": 0.14, "HISS": 0.07, "r²SCAN": -0.02}, "barrier_rests_on_an_extended_curve_in": "HSE06 and DD-r²SCAN", "barrier_on_the_curves_eV": {"HSE06": 0.0, "DD-r²SCAN": 0.02, "HISS": 0.01, "r²SCAN": 0.03}, "Marcus's_barrier_eV": {"HSE06": 0.0, "DD-r²SCAN": 0.01, "HISS": 0.01, "r²SCAN": 0.03}, "emitted_light_eV": {"DD-r²SCAN": 0.07}, "absorbed_light_that_frees_the_carrier_eV": {"HSE06": 0.16, "DD-r²SCAN": 0.22, "HISS": 0.22}, "no_cross_section": "No usable electron–phonon coupling was obtained."}, "agreement_between_methods": {"the_level_lies": {"in the gap's lower half": "HSE06, DD-r²SCAN and HISS", "outside the gap": "r²SCAN"}, "the_lower_barrier_on_the_curves_is": {"the hole's": "HSE06, DD-r²SCAN, HISS and r²SCAN"}, "the_electron's_capture_is": {"inverted": "HSE06, DD-r²SCAN, HISS and r²SCAN"}, "the_hole's_capture_is": {"inverted": "HSE06 and DD-r²SCAN", "not inverted": "HISS and r²SCAN"}, "range_of_λ_among_the_hybrids_as_percent_of_its_mean": 59}, "atoms_in_HSE06": {"orbital_that_takes_the_carrier": "By Löwdin's projections at x = 0.5 and one k-point, which can make like atoms differ, it has 18% on C6 (mostly p) and 15% on C5 (mostly p), and 15% on the half of the atoms that is furthest from the defect.", "bonds_and_near_distances_that_change_most_Å_from_+1_to_0": ["C5–Si1 2.015 → 1.936", "C2–Si1 1.990 → 1.936", "C3–Si1 1.994 → 2.046", "C1–Si1 1.988 → 1.936", "C4–Si1 1.995 → 2.046", "C6–Si1 2.021 → 2.046"], "columns": "atom | place at x = 0, in Å from the defect's middle | move to x = 1, in Å | moments at x = 0 and 1, in μB", "nearest_atoms": ["Si1 | 0.00 0.00 0.00 | 0.04 -0.04 0.04 | 0.06 0.12", "C1 | 1.36 -1.34 -0.56 | -0.01 0.00 -0.01 | 0.13 0.12", "C2 | -0.56 -1.34 1.36 | 0.00 0.00 -0.01 | 0.12 0.12", "C3 | -1.36 1.35 0.55 | 0.01 0.01 0.00 | 0.14 0.23", "C4 | 0.55 1.35 -1.36 | 0.00 0.01 0.01 | 0.13 0.23", "C5 | 1.37 0.56 1.37 | -0.02 0.00 -0.02 | 0.01 0.12", "C6 | -1.37 -0.56 -1.38 | 0.02 0.01 0.02 | 0.01 0.23"]}, "curves_in_HSE06": {"columns": "x | Q in u½Å | the cell's energy in eV above its own minimum, of Si_C–v_C(+1) | of Si_C–v_C(0). Brackets mark a point that the curve leaves out, as one charge's electrons are changing their state there or before it, and a dash one that wasn't obtained.", "points": ["-5.78 | -2.74 | 2.620 | (3.646)", "-4.38 | -2.08 | 1.427 | 2.181", "-2.96 | -1.41 | 0.620 | 1.125", "-1.40 | -0.66 | 0.133 | 0.413", "0.00 | 0.00 | 0.000 | 0.081", "0.25 | 0.12 | 0.004 | 0.047", "0.50 | 0.24 | 0.018 | 0.021", "0.75 | 0.36 | 0.041 | 0.006", "1.00 | 0.47 | 0.070 | 0.000", "2.27 | 1.08 | (0.287) | 0.176", "3.27 | 1.55 | – | 0.640", "4.23 | 2.01 | – | 1.424", "5.22 | 2.48 | – | 2.615"]}, "host_crystal": {"primitive_cell_Å": ["0.0000 1.7799 -1.7799", "-1.7799 -1.7799 0.0000", "0.0000 1.7799 1.7799"], "supercell_matrix": [[-3, 0, 3], [-3, 0, -3], [-3, -6, -3]], "nearest_image_Å": 10.7, "means_over_directions_in_r²SCAN": {"optical_permittivity": 5.78, "static_permittivity": 5.78}, "masses_of_one_band_and_valley_in_HSE06": {"electron": {"density_of_states": 0.48, "harmonic_mean": 0.37}, "hole": {"density_of_states": 0.61, "harmonic_mean": 0.33}}}, "notes_on_the_results": {"notes_with_values_in_HSE06_unless_they_name_another_method": ["In DD-r²SCAN the carrier changes its orbital on the defect between the minima. The curves keep to one orbital, so barriers beyond that change are less sure.", "In HISS an atom ended over 0.25 Å from its start, so the values are for another structure than HSE06's.", "In r²SCAN the level lies outside the gap, so one of the two charges would give up its carrier to a band."]}, "run_times": ["HSE06 relaxation and search for lower electronic states in our DFT code, 3 runs (215 atoms): 32 to 56 s each on one H100.", "HSE06 in our DFT code: both charges' relaxations, the points of both curves, and the searches for lower electronic states (215 atoms): 228 s on one H100.", "HSE06 relaxation of the perfect supercell, and band edges in the primitive cell, in our DFT code (216 atoms): 9 s on one H200.", "HSE06 electron–phonon couplings with the band edges in our DFT code (215 atoms): 138 s on one H100.", "DD-r²SCAN in our DFT code: both charges' relaxations, the points of both curves, and the searches for lower electronic states (215 atoms): 303 s on one H100.", "DD-r²SCAN relaxation of the perfect supercell, and band edges in the primitive cell, in our DFT code (216 atoms): 15 s on one H200.", "HISS in our DFT code: both charges' relaxations, the points of both curves, and the searches for lower electronic states (215 atoms): 264 s on one H100.", "HISS relaxation of the perfect supercell, and band edges in the primitive cell, in our DFT code (216 atoms): 27 s on one H200.", "r²SCAN in our DFT code: both charges' relaxations, the points of both curves, and the searches for lower electronic states (215 atoms): 1,364 s on 32 vCPUs (AMD EPYC 9755).", "r²SCAN relaxation of the perfect supercell, and band edges in the primitive cell, in our DFT code (216 atoms): 27 s on 32 vCPUs (Intel Xeon)."]}